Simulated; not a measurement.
{"formula": "Ba3MnN3", "space_group": "P6_3/m", "property": "shifts of the vibrations at Γ with pressure", "method": {"name": "harmonic modes at Γ, from force constants by displacements in r²SCAN, in cells with 2% less and more volume, with the shape and atoms relaxed, in the same magnetic order", "program": "The DFT code, with our own scripts for the modes and their slopes", "known_error": "In our only test on a metal, Sb, the slope was nearly twice the measured one, while in 14 insulators without moments, half of 62 measured slopes, all under 10 cm⁻¹ per GPa, were met within 0.4."}, "notes": ["A Grüneisen parameter is −d ln ν/d ln V, and a slope is that times the frequency over the bulk modulus, both at zero pressure and 0 K.", "In our tests, two codes' Grüneisen parameters differed by up to 0.15 for lines above 170 cm⁻¹, and mostly by up to 0.4 for those from 90 to 150, and none under 90 was compared. For a line near 90 cm⁻¹ that pressure softens fast, they were −5.9 and −4.4.", "In our tests on 20 non-magnetic metals in r²SCAN, 1.5 times the k-points along each axis changed the highest line's Grüneisen parameter by 3% or less in 18, and by 10 and 14% in the other two.", "The k-points can move a metal's low modes far: in our tests a denser mesh raised one by half in one metal, and made a large imaginary one real in another.", "The remaining notes are on the crystal's structure and ground state.", "r²SCAN can give a metal moments that are too large, or that the real one lacks, and can choose the wrong order."], "caution": "Some of these results are doubtful; see the notes after them.", "values": {"highest_mode_slope_cm-1_per_GPa": 5.9, "highest_mode_gruneisen_parameter": 0.29, "least_gruneisen_parameter_of_modes_from_50_cm-1": 0.0, "modes": [{"frequency_cm-1": 71, "symmetry": "E2g", "allowed_in": "Raman", "gruneisen_parameter": 0.6, "slope_cm-1_per_GPa": 1.2, "kinetic_energy_and_motion": "Ba 99%"}, {"frequency_cm-1": 72, "symmetry": "Bu", "allowed_in": "neither Raman nor infrared", "gruneisen_parameter": 1.9, "slope_cm-1_per_GPa": 3.7, "kinetic_energy_and_motion": "Ba 99%"}, {"frequency_cm-1": 83, "symmetry": "E1g", "allowed_in": "Raman", "gruneisen_parameter": 0.0, "slope_cm-1_per_GPa": -0.1, "kinetic_energy_and_motion": "Ba 96%"}, {"frequency_cm-1": 87, "symmetry": "E2u", "allowed_in": "neither Raman nor infrared", "gruneisen_parameter": 0.7, "slope_cm-1_per_GPa": 1.7, "kinetic_energy_and_motion": "Ba 93%"}, {"frequency_cm-1": 88, "symmetry": "Ag", "allowed_in": "Raman", "gruneisen_parameter": 0.6, "slope_cm-1_per_GPa": 1.4, "kinetic_energy_and_motion": "Ba 99%"}, {"frequency_cm-1": 92, "symmetry": "E1u", "allowed_in": "infrared", "gruneisen_parameter": 1.2, "slope_cm-1_per_GPa": 2.9, "kinetic_energy_and_motion": "Ba 98%"}, {"frequency_cm-1": 98, "symmetry": "E2g", "allowed_in": "Raman", "gruneisen_parameter": 0.4, "slope_cm-1_per_GPa": 1.0, "kinetic_energy_and_motion": "Ba 88%"}, {"frequency_cm-1": 100, "symmetry": "Bg", "allowed_in": "neither Raman nor infrared", "gruneisen_parameter": 0.0, "slope_cm-1_per_GPa": 0.1, "kinetic_energy_and_motion": "Ba 77%, Mn 19%"}, {"frequency_cm-1": 110, "symmetry": "Ag", "allowed_in": "Raman", "gruneisen_parameter": 1.3, "slope_cm-1_per_GPa": 3.8, "kinetic_energy_and_motion": "Ba 100%"}, {"frequency_cm-1": 120, "symmetry": "Bu", "allowed_in": "neither Raman nor infrared", "gruneisen_parameter": 0.6, "slope_cm-1_per_GPa": 2.1, "kinetic_energy_and_motion": "Ba 100%"}, {"frequency_cm-1": 158, "symmetry": "Au", "allowed_in": "infrared", "gruneisen_parameter": 1.1, "slope_cm-1_per_GPa": 4.7, "kinetic_energy_and_motion": "Mn 66%, Ba 18%, N 16%; shifts MnN₃ groups"}, {"frequency_cm-1": 160, "symmetry": "Bg", "allowed_in": "neither Raman nor infrared", "gruneisen_parameter": 1.4, "slope_cm-1_per_GPa": 6.0, "kinetic_energy_and_motion": "Mn 62%, Ba 23%, N 15%; shifts MnN₃ groups"}, {"frequency_cm-1": 163, "symmetry": "E1u", "allowed_in": "infrared", "gruneisen_parameter": 0.9, "slope_cm-1_per_GPa": 4.0, "kinetic_energy_and_motion": "N 40%, Mn 40%, Ba 20%; shifts MnN₃ groups"}, {"frequency_cm-1": 168, "symmetry": "E2g", "allowed_in": "Raman", "gruneisen_parameter": 0.8, "slope_cm-1_per_GPa": 3.9, "kinetic_energy_and_motion": "Mn 49%, N 39%; shifts MnN₃ groups"}, {"frequency_cm-1": 214, "symmetry": "Bu", "allowed_in": "neither Raman nor infrared", "gruneisen_parameter": 0.95, "slope_cm-1_per_GPa": 5.6, "kinetic_energy_and_motion": "N 99%; turns MnN₃ groups"}, {"frequency_cm-1": 215, "symmetry": "E2u", "allowed_in": "neither Raman nor infrared", "gruneisen_parameter": 0.97, "slope_cm-1_per_GPa": 5.7, "kinetic_energy_and_motion": "N 93%; turns MnN₃ groups"}, {"frequency_cm-1": 227, "symmetry": "E1g", "allowed_in": "Raman", "gruneisen_parameter": 1.14, "slope_cm-1_per_GPa": 7.1, "kinetic_energy_and_motion": "N 96%; turns MnN₃ groups"}, {"frequency_cm-1": 231, "symmetry": "Ag", "allowed_in": "Raman", "gruneisen_parameter": 1.01, "slope_cm-1_per_GPa": 6.4, "kinetic_energy_and_motion": "N 99%; turns MnN₃ groups"}, {"frequency_cm-1": 301, "symmetry": "Au", "allowed_in": "infrared", "gruneisen_parameter": 0.43, "slope_cm-1_per_GPa": 3.6, "kinetic_energy_and_motion": "N 75%, Mn 24%; bends MnN₃ groups"}, {"frequency_cm-1": 310, "symmetry": "Bg", "allowed_in": "neither Raman nor infrared", "gruneisen_parameter": 0.61, "slope_cm-1_per_GPa": 5.2, "kinetic_energy_and_motion": "N 80%, Mn 20%; bends MnN₃ groups"}, {"frequency_cm-1": 347, "symmetry": "E1u", "allowed_in": "infrared", "gruneisen_parameter": 0.25, "slope_cm-1_per_GPa": 2.4, "kinetic_energy_and_motion": "N 79%, Mn 20%; bends MnN₃ groups"}, {"frequency_cm-1": 357, "symmetry": "E2g", "allowed_in": "Raman", "gruneisen_parameter": 0.45, "slope_cm-1_per_GPa": 4.4, "kinetic_energy_and_motion": "N 86%; bends MnN₃ groups"}, {"frequency_cm-1": 610, "symmetry": "Bu", "allowed_in": "neither Raman nor infrared", "gruneisen_parameter": 0.18, "slope_cm-1_per_GPa": 3.0, "kinetic_energy_and_motion": "N 100%; stretches Mn–N symmetrically"}, {"frequency_cm-1": 677, "symmetry": "E1u", "allowed_in": "infrared", "gruneisen_parameter": 0.41, "slope_cm-1_per_GPa": 7.7, "kinetic_energy_and_motion": "N 72%, Mn 28%; stretches Mn–N antisymmetrically"}, {"frequency_cm-1": 691, "symmetry": "E2g", "allowed_in": "Raman", "gruneisen_parameter": 0.25, "slope_cm-1_per_GPa": 4.8, "kinetic_energy_and_motion": "N 71%, Mn 29%; stretches Mn–N antisymmetrically"}, {"frequency_cm-1": 740, "symmetry": "Ag", "allowed_in": "Raman", "gruneisen_parameter": 0.29, "slope_cm-1_per_GPa": 5.9, "kinetic_energy_and_motion": "N 100%; stretches Mn–N symmetrically"}], "bulk_modulus_GPa": 36, "percent_change_of_axes_for_1_percent_of_volume": {"a": 0.49, "c": 0.01}}, "structure": {"cell": {"a": 8.192, "c": 5.48}, "sites": [["Ba", "6h", 0.3626, 0.0834, 0.25], ["Mn", "2c", "1/3", "2/3", 0.25], ["N", "6h", 0.1331, 0.6829, 0.25]], "relaxed_in": "r²SCAN", "starting_structure": "a calculated one from the Materials Project"}, "ground_state": {"method": "r²SCAN", "program": "dft", "energy_above_hull_meV_per_atom": 0, "magnetic_order": "antiferromagnetic"}, "notes_on_the_results": {"notes": ["If it's really a metal, free electrons largely hide the infrared lines.", "Its harmonic spectrum, by frozen waves, isn't settled, since shifts of the atoms by about 0.003 Å changed the energy or the moments by more than harmonic forces allow. So its stability isn't known, and the same may have spoilt the numbers here.", "The remaining notes are on the crystal's structure and ground state.", "Without a U, r²SCAN may turn an insulating nitride with moments into a metal: in our tests HSE06 opened a gap of over 0.3 eV in 12 of 40 such metals."]}, "run_times": {"this_property": ["r²SCAN relaxation in a fixed cell, 7 runs (14 atoms, 324 k-points, spin-polarised): from 28 s (1 step) to 44 s (3 steps) on 16 vCPUs (AMD EPYC), summing to 4.3 min.", "r²SCAN finite-difference Γ-point phonons with their ground state, 3 runs (14 atoms, 324 k-points, spin-polarised): 26 to 35 min each on 16 vCPUs, summing to 94 min.", "Together these used 26 vCPU-hours."]}}